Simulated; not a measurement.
{"formula": "Ba6SnGe2", "space_group": "Immm", "property": "orbital make-up of the electronic states", "method": {"name": "r²SCAN, with Löwdin's projections of the states", "program": "our DFT code", "known_error": "In our tests on 61 crystals, our DFT code and VASP agreed within 0.05 eV on a centre and 1 point on a share nine times in ten, but another choice of orbitals often changes a share by 10 to 60% of itself, and typically moves a centre by 0.1 eV, or by 0.3 for an early metal's d and 0.7 for a metal's p."}, "notes": ["Our DFT code projects the states on free atoms' orbitals, made orthogonal by Löwdin's method, and our own script averages over energy, so counts and shares are approximate.", "A shell's centre is the mean energy of the middle 80% of its filled states, over all its element's atoms, and its marks are the means around their 10% and 90% points. Its count includes its share of the bonds, so a formally empty shell has one too.", "Energies are from the valence-band top, and states are counted down to −17 eV. A shell may have gaps between its marks, so its centre is a mean and needn't be a level. Weight in a distant band can pull a mark far out, and the centre too.", "The shares of the highest filled and the lowest empty state are means over any states that are degenerate with them. Those within 0.3 eV can differ, since a flatter band nearby can outweigh that state.", "The rest of the states lies in shells that aren't named, such as most elements' outer s, or in no orbital, as between the atoms. Most metals' empty p shells aren't projected on, so their neighbours' counts and shares take in part of that weight.", "The empty d shell of Ba is projected on for the shares, and not for the counts.", "The d shell of Ba is wide enough to take in part of the neighbours' states, so its weight in the filled states can be too high.", "These states are calculated without spin–orbit coupling, which would split Ba 5p and Sn 5p.", "The remaining notes are on the crystal's structure and ground state.", "r²SCAN can choose the wrong magnetic order, or give one to a crystal that really has none."], "caution": "The crystal's structure or ground state is in some doubt; see the notes after the results.", "structure": {"cell": {"a": 10.885, "b": 11.63, "c": 11.988}, "sites": [["Ba", "8l", 0, 0.2019, 0.2266], ["Ba", "8m", 0.3017, 0, 0.329], ["Ba", "8n", 0.2865, 0.1787, 0], ["Sn", "2a", 0, 0, 0], ["Sn", "2c", 0.5, 0.5, 0], ["Ge", "4g", 0, 0.3772, 0], ["Ge", "4j", 0.5, 0, 0.1108]], "relaxed_in": "r²SCAN", "starting_structure": "a calculated one from the Alexandria database"}, "values": {"filled_shells": {"Ba 5p": {"electrons_per_atom": 6.0, "centre_eV": -14.12, "lower_mark_eV": -14.5, "upper_mark_eV": -13.8}, "Sn 5s": {"electrons_per_atom": 1.8, "centre_eV": -6.15, "lower_mark_eV": -6.4, "upper_mark_eV": -5.7}, "Sn 5p": {"electrons_per_atom": 4.3, "centre_eV": -0.77, "lower_mark_eV": -1.6, "upper_mark_eV": -0.3}, "Ge 4s": {"electrons_per_atom": 1.7, "centre_eV": -7.24, "lower_mark_eV": -8.5, "upper_mark_eV": -5.6}, "Ge 4p": {"electrons_per_atom": 4.0, "centre_eV": -1.08, "lower_mark_eV": -3.8, "upper_mark_eV": -0.3}}, "shares_within_0.3_eV_of_the_valence_band_top_percent": {"Ba 5d": 35, "Ge 4p": 35, "Sn 5p": 23, "the rest": 6}, "shares_within_0.3_eV_of_the_conduction_band_bottom_percent": {"Ba 5d": 73, "Ge 4p": 5, "Sn 5p": 2, "the rest": 19}, "shares_of_the_highest_filled_state_percent": {"Ge 4p": 35, "Ba 5d": 34, "Sn 5p": 26, "the rest": 4}, "shares_of_the_lowest_empty_state_percent": {"Ba 5d": 67, "Ge 4p": 6, "Sn 5p": 2, "Ge 4s": 1, "the rest": 24}}, "ground_state": {"method": "r²SCAN", "program": "our DFT code", "energy_above_hull_meV_per_atom": 72, "magnetic_order": "antiferromagnetic"}, "notes_on_the_results": {"notes": ["The highest energy at which Ba 5p holds most of the states is −13.69 eV, and the next band begins 5.30 eV above that.", "The remaining notes are on the crystal's structure and ground state.", "In r²SCAN, a gap as narrow as this crystal's is often half the real one, or less."]}, "run_times": {"this_property": ["Our DFT code, r²SCAN single point with density of states, 2 runs (18 atoms, 4×4×4 k-mesh, 7×7×7 k-mesh for the density of states, spin-polarised): 8.5 to 9.2 min each on 16 vCPUs (Intel Xeon).", "Of these, the runs added for the analysis of the shells (methods run: r²SCAN) used 2.3 vCPU-hours.", "Of these, the runs added for the analysis of the band edges (methods run: r²SCAN) used 2.5 vCPU-hours.", "A calculation may also rest on runs that weren't added for it."]}}